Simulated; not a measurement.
{"formula": "GaZrMoO6", "space_group": "P4_2nm", "property": "band gap and magnetic moments under pressure", "method": {"name": "r²SCAN+U (U = 2.7 eV on Mo), from cells of slightly less and more volume with the shape and atoms relaxed, at 0 K", "program": "dft", "known_error": "In our tests of r²SCAN on nine mostly stiff crystals without moments, the gap's dE/d ln V was on average 1.0 eV from the measured one and its dE/dP 7 meV per GPa, though a soft crystal's error per GPa can be many times that, and those tests say nothing of a magnet's slopes."}, "notes": ["The remaining notes are on the crystal's structure and ground state.", "The gap in r²SCAN+U may be too narrow, but a U on Mo or W can also open a gap in a crystal that is really a metal.", "r²SCAN+U can choose the wrong magnetic order, or give one to a crystal that really has none.", "A U can give moments to a compound with one d electron that really has none, as it does the metal SrVO₃, and VO₂, whose ions really pair."], "caution": "Some of these results are doubtful; see the notes after them.", "values": {"gap_slope_with_pressure_meV_per_GPa": -0.5, "gap_slope_with_log_volume_eV": 0.12, "least_direct_gap_slope_with_log_volume_eV": 0.19, "log_moment_slope_with_log_volume": 0.43, "hydrostatic_bulk_modulus_GPa": 224}, "structure": {"cell": {"a": 4.663, "c": 9.373}, "sites": [["Ga", "2a", 0, 0, 0], ["Zr", "2a", 0, 0, 0.3385], ["Mo", "2a", 0, 0, 0.6686], ["O", "4c", 0.1868, 0.1868, 0.833], ["O", "4c", 0.2026, 0.2026, 0.5049], ["O", "4c", 0.2088, 0.2088, 0.1598]], "relaxed_in": "r²SCAN+U (U = 2.7 eV on Mo)", "starting_structure": "a calculated one from the Alexandria database"}, "ground_state": {"method": "r²SCAN+U", "program": "dft", "energy_above_hull_meV_per_atom": 61, "band_gap_eV": 1.99, "magnetic_order": "antiferromagnetic"}, "notes_on_the_results": {"notes": ["With 2% less and more volume (steps of 0.02 in ln V), and the shape and atoms relaxed, in the same magnetic order, the pressure changes by +4.69 and −4.27 GPa, which is a bulk modulus of 224 GPa. Each 1% of volume changes a by 0.37% and c by 0.25%.", "The r²SCAN+U gap changes by −2 meV when squeezed and by +2 meV when stretched, so dE/d ln V is 0.12 eV and dE/dP is −0.5 meV per GPa.", "The least direct gap changes by −4 meV when squeezed and by +3 meV when stretched, so its dE/d ln V is 0.19 eV and its dE/dP is −0.8 meV per GPa.", "The integral of the spin density's size, which is 0.13 μB per atom, changes by −0.84% when squeezed and by +0.89% when stretched, so d ln m/d ln V is 0.43.", "A slope of under 1 eV in the volume is within the method's error, so even its sign is unsure."]}, "run_times": {"this_property": ["r²SCAN+U relaxation in a fixed cell, 5 runs (18 atoms, 192 k-points, spin-polarised): from 23 s (1 step) to 46 s (4 steps) on 16 vCPUs (AMD EPYC), summing to 3.0 min.", "r²SCAN+U single point with band energies, 3 runs (18 atoms, 192 k-points, bands at 42 k-points, spin-polarised): 24 to 27 s each on 16 vCPUs (AMD EPYC), summing to 77 s.", "Together these used 69 vCPU-minutes."]}}